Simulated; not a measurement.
{"formula": "Zr2TeSe", "space_group": "P4mm", "property": "relaxed structure and formation energy", "method": {"name": "r²SCAN", "program": "dft", "known_error": "On compounds other than oxides and halides in our tests, it missed measured formation enthalpies by 0.06 eV per atom and volumes by 1.6% on average. Its competing phases and elements may have used any of our builds. Put on one zero, their energies agreed within 0.13 meV per atom in nine of ten, but about one magnetic run in fifty ended in another state."}, "notes": ["A learned potential took the relaxation's first steps, and DFT finished it. No distortion of lower symmetry was looked for, except any that an order of spins or orbitals brings, so the crystal may be unstable against one.", "The values with spin–orbit coupling rest on a further run, with no atom moved. All the others leave it out.", "The hull is built from a list of measured and predicted phases of these elements, in the same method. Most of those were relaxed by a learned potential and then loosely by DFT, which in a few left the potential's cell as it was.", "In our tests the cohesive energies of 22 transition metals missed by 0.4 eV per atom on average, and a compound carries its elements' errors in proportion.", "The states at the Fermi level are averaged over about 0.1 eV.", "A label such as Zr1 counts that element's sites, in the structure's order.", "Our list of phases has no other structure of this formula, so none was compared."], "structure": {"cell": {"a": 3.716, "c": 6.7}, "sites": [["Zr", "1a", 0, 0, 0], ["Zr", "1b", 0.5, 0.5, 0.2863], ["Te", "1a", 0, 0, 0.4779], ["Se", "1b", 0.5, 0.5, 0.871]], "relaxed_in": "r²SCAN", "before_relaxation": {"source": "a calculated one from the Alexandria database", "space_group": "P4mm", "cell": {"a": 3.717, "c": 6.641}, "sites": [["Zr", "1a", 0, 0, 0], ["Zr", "1b", 0.5, 0.5, 0.293], ["Te", "1a", 0, 0, 0.492], ["Se", "1b", 0.5, 0.5, 0.8702]]}}, "values": {"formation_energy_eV_per_atom": -1.191, "energy_above_hull_meV_per_atom": 105, "cohesive_energy_eV_per_atom": 5.24, "band_gap_eV": 0.0, "states_at_fermi_level_per_eV_per_atom": 0.57, "unenhanced_sommerfeld_coefficient_mJ_per_K2_per_mol_of_atoms": 1.35, "density_g_per_cm3": 6.98, "volume_Å3_per_atom": 23.13, "magnetic_order": "none", "formation_energy_with_spin_orbit_eV_per_atom": -1.188, "band_gap_with_spin_orbit_eV": 0.0, "states_at_fermi_level_with_spin_orbit_per_eV_per_atom": 0.55, "dimensions_of_bonding": 3, "is_polar": true, "nearest_neighbours_Å": {"Zr–Se": 2.77, "Zr–Te": 2.92}, "neighbours": {"Zr1": "4 Se at 2.77 Å, 2 Te at 3.20 and 3.50 Å and 8 Zr (4 at 3.25 and 4 at 3.72 Å) [ZrSe₄Te₂ octahedron, uneven bonds, angles 72 to 108°]", "Zr2": "1 Se at 2.78 Å, 4 Te at 2.92 Å and 8 Zr (4 at 3.25 and 4 at 3.72 Å)", "Te": "6 Zr (4 at 2.92, 1 at 3.20 and 1 at 3.50 Å)", "Se": "5 Zr (4 at 2.77 and 1 at 2.78 Å)"}, "lowest_mixture_of_other_formulas": [{"formula": "ZrSe", "space_group": "P-6m2", "share_of_atoms": 0.5, "formation_energy_eV_per_atom": -1.554, "structure_is_from": "the Materials Project"}, {"formula": "ZrTe", "space_group": "P-6m2", "share_of_atoms": 0.5, "formation_energy_eV_per_atom": -1.039, "structure_is_from": "the Materials Project"}], "energy_above_that_mixture_meV_per_atom": 105}, "notes_on_the_results": {"notes": ["Through its 2 Te and 4 Se, Zr1 shares edges with 8 Zr, and corners with 10 Zr (Zr–Se/Te–Zr 116 to 180°). Through its 4 Te and 1 Se, Zr2 shares edges with 8 Zr, and corners with 8 Zr (Zr–Te–Zr 116 to 128°).", "The formation energy is relative to ω-Zr (lower in r²SCAN than its usual form), trigonal Te and trigonal Se.", "No lower state came from starting with parallel or opposed spins."]}, "run_times": {"relaxation_and_ground_state": ["The learned potential PET-MAD, first guess at the structure, which DFT may not use (4 atoms): 9 s on 4 vCPUs (Intel Xeon).", "r²SCAN single point, 12 runs: from 6 s (4 atoms, 384 k-points, light settings) to 28 s (8 atoms, 200 k-points, spin-polarised, light settings) on 4 vCPUs (Intel Xeon), summing to 2.7 min.", "r²SCAN relaxation (4 atoms, 384 k-points, 9 steps): 40 s on 4 vCPUs (Intel Xeon).", "r²SCAN relaxation (4 atoms, 2,250 k-points, 7 steps): 22 s on 16 vCPUs (Intel Xeon).", "r²SCAN single point with band energies (4 atoms, 486 k-points, bands at 234 k-points): 18 s on 4 vCPUs (Intel Xeon).", "r²SCAN single point with density of states (4 atoms, 1,728 k-points): 40 s on 4 vCPUs (Intel Xeon).", "r²SCAN+SOC single point with density of states (4 atoms, 1,728 k-points): 29 s on 16 vCPUs (AMD EPYC).", "Together these used 32 vCPU-minutes."]}}